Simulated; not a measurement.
{"formula": "HgAlSeBr", "space_group": "P3m1", "property": "band gap", "method": {"name": "HSE06, without phonons or spin–orbit coupling, but for the values that name the coupling", "program": "dft", "known_error": "In our tests on 150 semiconductors to which it gave 1 to 4 eV, HSE06 missed the measured gap by 0.3 eV on average, and was up to about 1 eV too narrow in ionic ones."}, "notes": ["The change that spin–orbit coupling makes to the gap is from HSE06 made self-consistent with it.", "In our tests on 16 gaps under 4 eV, HSE06 with the coupling was 0.2 eV narrower than measured on average, and it can be 1 eV narrower in an ionic crystal."], "caution": "The crystal's structure or ground state is in some doubt; see the notes after the results.", "structure": {"cell": {"a": 3.77, "c": 9.434}, "sites": [["Hg", "1a", 0, 0, 0], ["Al", "1b", "1/3", "2/3", 0.4476], ["Se", "1c", "2/3", "1/3", 0.3322], ["Br", "1b", "1/3", "2/3", 0.6849]], "relaxed_in": "r²SCAN+rVV10", "starting_structure": "a calculated one from the Alexandria database"}, "values": {"band_gap_eV": 2.24, "gap_type": "indirect", "valence_top_at": "H", "conduction_bottom_at": "L", "least_direct_gap_eV": 2.74, "least_direct_gap_at": "M", "band_gap_with_spin_orbit_eV": 2.19, "least_direct_gap_with_spin_orbit_eV": 2.72}, "ground_state": {"method": "r²SCAN+rVV10", "program": "dft", "energy_above_hull_meV_per_atom": 73, "band_gap_eV": 2.09, "band_gap_with_spin_orbit_eV": 2.03, "magnetic_order": "none"}, "notes_on_the_results": {"notes": ["The remaining notes are on the crystal's structure and ground state.", "The crystal's relaxation moved far from the starting structure.", "The crystal's relaxation began in space group Cm with 4 atoms in the primitive cell, and ended within 0.03 Å of the higher symmetry of space group P3m1."]}, "run_times": {"this_property": ["HSE06 single point with band energies, 2 runs (4 atoms): 10 s (72 k-points, bands at 1 k-point) and 11 s (30 k-points, bands at 3 k-points) on 16 vCPUs (Intel Xeon).", "HSE06+SOC single point with band energies (4 atoms, 30 k-points, bands at 3 k-points): 57 s on 16 vCPUs (Intel Xeon).", "Together these used 21 vCPU-minutes."]}}